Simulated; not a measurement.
{"material": "amorphous Ta₂O₅", "defect": "Re in place of Ta", "method": "These results are calculated by density functional theory, in the hybrid HSE06 unless a key names another functional. The film is modelled by 6 periodic cells, with no surface, which were chosen from 8 for a low energy and a wide gap. First the learned potential PET-MAD-S 1.6 quenched them from the melt at about 70 K/ps, with springs to keep hot anions from pairing. r²SCAN then aged each by keeping whichever of over 100 local disturbances lowered it, and r²SCAN+rVV10 relaxed it to zero stress. Plain r²SCAN then relaxed its atoms once more. Each site is a random Ta atom of a cell. The film only relaxes about the defect, and isn't melted or annealed with it, so an impurity that was there during growth may be bonded otherwise. Our plane-wave PAW DFT code relaxed each charge at fixed volume and spin, first in r²SCAN (500 eV) from distorted starts and from the neighbouring charges' structures, and then in HSE06 (450 eV) from the best of those, at Γ. Spin–orbit coupling and zero-point motion are left out. Charged cells have Kumagai and Oba's correction, and vertical levels that of Gake et al., both in our own code, with the film's dielectric constants from perturbation theory in r²SCAN, at Γ in one to three of its cells.", "known_error": "In our tests, mostly on vacancies, H and main-group guests in oxides and nitrides, a site's thermodynamic level in HSE06 moved by 0.05 eV in VASP at the same structures (root mean square), by 0.2 in a cell four times as large, and by 0.2 with 60% more starts, which moved a mean of six sites by 0.1. Most hardly moved, and a few by 1 eV or more. Those starts moved HSE06's vertical levels by 0.4 eV, and formation energies in both HSE06 and r²SCAN by 0.2, apart from two sites in Si₃N₄. Where we compared them, HSE06's gaps of such cells lay from about 1.5 eV under measured ones (SiO₂ and AlN) to about 1 over (Nb₂O₅), so whether a level near an edge is in a real film's gap isn't settled.", "check_against_measurements": "In HSE06, eleven vertical levels in amorphous oxides were 0.9 eV from measured absorption, photoemission and detrapping energies (root mean square), which misses our bar of 0.6, though an absorption also has the attraction that these leave out. The error in a change was 1.2 eV, against 2.1 for predicting none. HSE06's thermodynamic levels in two silicate glasses failed against redox potentials in melts: under 80% of pairs were in order, and changes were worse than predicting none. A melt compensates each charge and these cells don't, and the errors follow the defect's charge, by about 1 eV for each unit.", "definitions": "A level is the Fermi level at which two relaxed charges are equal in energy, whatever barrier lies between them. A vertical level keeps the atoms of its first charge, and has no attraction between electron and hole. Each method's edges are its own highest filled and lowest empty levels of the same cell with nothing added. They can be tail states, and they and the film's own traps can lie on the miscoordinated atoms that a fast quench leaves. U is the level at which a charge gains an electron less that at which it loses one. It is given only at sites where every carrier is on or beside the defect, and the spin on the Re changes in both steps with no bond between anions made or broken, so its mean needn't be the difference of the mean levels. A carrier counts as spread if under about half of it lies in a sphere of 15 atoms' volume. So small a cell can't hold a shallow, hydrogen-like state. A state with no unpaired electron is spin-restricted. Each method has its own state of each charge, which is the lowest that it found, except that one with a spread carrier has to be 0.7 eV lower to count, and one with a carrier trapped elsewhere 0.5 eV. Charges that weren't tried can be lower, as the film itself can trap further carriers. A bond is any contact within 0.45 Å of the covalent radii's sum that no third atom bridges at over 80°. Formation energies have the Fermi level at the method's own valence edge, and exchange atoms with hcp Re and bcc Ta. They leave out what the glass itself gained, where undoing the defect shows a gain. If the Re held all the change, its formal valence would be the charge plus 5. An atom's spin or share is that in its Voronoi cell.", "charges_tried": ["+2", "+1", "0", "−1", "−2"], "site": "3 of 6", "place_angstrom": [2.67, 1.37, 5.02], "bonds_of_the_Ta_that_was_there_in_r2scan": "O at 1.89, O at 1.90, O at 1.97, O at 1.98, O at 2.00, O at 2.38 Å", "the_host_cells_atoms_by_number_of_bonds_in_r2scan": {"O": {"2": 53, "3": 22}, "Ta": {"5": 11, "6": 16, "7": 3}}, "structure_before_relaxing_made_from_the_r2scan_host": {"lattice_angstrom": [[11.624, -0.407, 0.183], [-0.397, 11.579, -0.076], [0.184, -0.077, 10.814]], "positions_angstrom": {"O1": [2.91, 5.74, 5.23], "O2": [9.47, 3.87, 9.41], "O3": [9.46, 6.57, 5.04], "O4": [4.05, 11.35, 11.11], "O5": [1.87, 8.79, 4.01], "O6": [4.8, 4.68, 3.79], "O7": [8.58, 9.22, 6.25], "O8": [9.9, 10.97, 2.96], "O9": [0.18, 5.49, 5.6], "O10": [2.19, 9.93, 1.69], "O11": [-0.23, 8.32, 6.18], "O12": [9.39, 3.57, 1.46], "O13": [-0.16, 4.14, 3.32], "O14": [2.23, 11.22, 5.72], "O15": [3.24, 1.93, 1.43], "O16": [4.48, 6.99, 6.96], "O17": [4.44, 8.81, 9.88], "O18": [5.48, 8.97, 5.09], "O19": [1.56, 3.87, 1.14], "O20": [4.92, 6.21, 9.63], "O21": [5.24, 0.93, 8.6], "O22": [9.74, 9.31, 0.92], "O23": [8.48, 1.84, 3.33], "O24": [10.16, 2.31, 7.24], "O25": [7.59, 8.34, 3.46], "O26": [4.18, 1.59, 3.75], "O27": [10.09, -0.37, 7.92], "O28": [4.41, 3.44, 9.27], "O29": [1.49, 6.33, 2.96], "O30": [11.2, 1.51, 1.53], "O31": [-0.09, 6.08, 8.19], "O32": [5.13, 4.33, 6.66], "O33": [-0.27, 8.4, 2.58], "O34": [5.94, 2.55, 2.35], "O35": [7.23, 10.84, 2.43], "O36": [6.73, 3.68, 8.77], "O37": [1.76, 13.21, -1.05], "O38": [2.32, 7.27, 9.05], "O39": [6.88, 7.98, 7.79], "O40": [6.9, 8.16, 10.64], "O41": [7.65, 4.67, 3.51], "O42": [7.25, 4.02, 0.59], "O43": [9.58, 0.05, 10.85], "O44": [4.47, 10.83, 3.06], "O45": [11.07, 4.9, 0.4], "O46": [9.02, 6.4, 2.07], "O47": [0.69, 7.58, 11.17], "O48": [9.08, 4.74, 6.98], "O49": [2.39, 8.75, 6.8], "O50": [6.99, 10.84, 4.9], "O51": [8.37, 1.56, 9.04], "O52": [4.29, 4.05, 0.85], "O53": [3.9, 2.04, 6.41], "O54": [9.53, 7.35, 7.84], "O55": [-0.35, 10.74, 5.89], "O56": [5.95, 5.96, 11.87], "O57": [0.88, 0.93, 7.91], "O58": [3.18, -1.08, 8.9], "O59": [7.08, 11.04, 7.51], "O60": [3.07, 7.34, 1.13], "O61": [5.25, 8.53, 2.11], "O62": [0.72, -0.31, 0.19], "O63": [7.61, 5.75, 9.79], "O64": [0.04, 9.92, 8.49], "O65": [0.96, 2.04, 5.49], "O66": [4.92, 9.73, 7.63], "O67": [6.52, 6.42, 5.03], "O68": [2.02, 0.41, 3.39], "O69": [6.92, -0.78, 10.13], "O70": [1.96, 4.55, 9.61], "O71": [7.03, 2.34, 6.74], "O72": [9.84, 0.5, 5.37], "O73": [8.9, 9.35, 9.11], "O74": [9.72, 6.78, 10.38], "O75": [2.49, 3.43, 3.85], "Ta76": [10.29, 7.63, 1.27], "Ta77": [10.3, 11.22, 1.13], "Ta78": [0.98, 6.12, 9.67], "Ta79": [8.75, 0.09, 3.91], "Ta80": [5.81, 4.73, 10.26], "Ta81": [4.82, 5.68, 5.52], "Ta82": [10.14, 9.24, 7.38], "Ta83": [10.43, 6.03, 6.7], "Ta84": [1.26, 9.54, 5.57], "Ta85": [11.37, 3.35, 1.74], "Ta86": [1.44, 5.05, 4.26], "Ta87": [9.15, 4.9, 10.83], "Ta88": [5.32, 2.56, 7.62], "Ta89": [5.12, -0.74, 9.55], "Ta90": [1.64, 8.18, 2.1], "Ta91": [2.95, 3.08, 10.59], "Ta92": [7.98, 7.63, 9.27], "Ta93": [4.91, 7.6, 0.51], "Ta94": [6.03, 9.7, 3.36], "Ta95": [8.53, -0.27, 9.2], "Ta96": [7.65, 3.27, 2.39], "Ta97": [1.54, -0.26, 9.19], "Ta98": [6.67, 9.5, 6.53], "Ta99": [4.18, 3.25, 2.73], "Ta100": [3.47, 0.06, 2.2], "Ta101": [11.16, 0.83, 6.7], "Ta102": [8.04, 6.6, 3.88], "Ta103": [8.47, 3.08, 7.84], "Ta104": [3.69, 8.22, 8.07], "Re105": [2.67, 1.37, 5.02]}}, "gap_in_hse06_ev": 4.79, "gap_in_r2scan_ev": 3.71, "levels": [{"charges": "+2/+1", "above_valence_edge_in_hse06_ev": 2.59, "below_conduction_edge_in_hse06_ev": 2.2, "above_valence_edge_in_r2scan_ev": 2.01}, {"charges": "+1/0", "above_valence_edge_in_hse06_ev": 2.94, "below_conduction_edge_in_hse06_ev": 1.85, "above_valence_edge_in_r2scan_ev": 2.3}, {"charges": "0/−1", "above_valence_edge_in_hse06_ev": 3.37, "below_conduction_edge_in_hse06_ev": 1.42, "above_valence_edge_in_r2scan_ev": 2.77}, {"charges": "−1/−2", "above_valence_edge_in_hse06_ev": 4.72, "below_conduction_edge_in_hse06_ev": 0.07, "above_valence_edge_in_r2scan_ev": 4.16}], "vertical_levels": [{"from_charge": "+2", "to_charge": "+1", "above_valence_edge_in_hse06_ev": 3.82, "below_conduction_edge_in_hse06_ev": 0.98}, {"from_charge": "+1", "to_charge": "+2", "above_valence_edge_in_hse06_ev": 1.33, "below_conduction_edge_in_hse06_ev": 3.46}, {"from_charge": "+1", "to_charge": "0", "above_valence_edge_in_hse06_ev": 4.11, "below_conduction_edge_in_hse06_ev": 0.68}, {"from_charge": "0", "to_charge": "+1", "above_valence_edge_in_hse06_ev": 1.82, "below_conduction_edge_in_hse06_ev": 2.97}, {"from_charge": "−1", "to_charge": "0", "above_valence_edge_in_hse06_ev": 2.25, "below_conduction_edge_in_hse06_ev": 2.54}, {"from_charge": "−2", "to_charge": "−1", "above_valence_edge_in_hse06_ev": 4.17, "below_conduction_edge_in_hse06_ev": 0.62}], "u_by_charge_in_hse06_ev": {"+1": 0.35, "0": 0.43, "−1": 1.35}, "states_in_hse06": [{"charge": "+2", "unpaired_electrons": 0, "lowest_of_the_charges_tried_at_fermi_levels": "below 2.59 eV", "formation_energy_in_r2scan_ev": 1.57, "correction_included_in_hse06_ev": 0.21, "bonds_of_the_added_Re": "O at 1.75, O at 1.77, O at 1.80, O at 1.81, O at 1.85 Å", "unpaired_electrons_tried_in_either_method": [0], "starts": {"HSE06": 1, "r²SCAN": 7}, "largest_force_ev_per_angstrom": 0.015, "relaxed_positions_of_atoms_that_moved_over_0.15_angstrom": {"O1": [2.93, 5.89, 5.08], "O4": [4.12, 11.28, 10.99], "O6": [4.85, 4.79, 3.67], "O14": [2.46, 11.13, 5.78], "O16": [4.55, 6.83, 6.96], "O18": [5.52, 9.11, 5.04], "O19": [1.44, 3.71, 1.07], "O26": [4.21, 1.93, 4.19], "O29": [1.37, 6.43, 2.87], "O30": [11.04, 1.48, 1.61], "O32": [4.97, 4.15, 6.46], "O33": [-0.31, 8.54, 2.53], "O44": [4.61, 11.05, 2.97], "O50": [7.17, 10.85, 4.89], "O53": [3.74, 1.88, 6.57], "O55": [-0.19, 10.71, 5.94], "O61": [5.28, 8.7, 2.04], "O65": [1.26, 1.89, 5.5], "O68": [2.38, 0.48, 3.58], "O72": [10.15, 0.64, 5.19], "O75": [2.44, 3.69, 3.6], "Ta84": [1.31, 9.4, 5.65], "Ta86": [1.41, 5.18, 4.18], "Ta89": [5.15, -0.75, 9.32], "Ta100": [3.61, -0.02, 1.98], "Ta104": [3.77, 8.01, 8.13], "Re105": [2.83, 1.19, 5.19]}}, {"charge": "+1", "unpaired_electrons": 1, "carriers": "on or beside the defect", "lowest_of_the_charges_tried_at_fermi_levels": "above 2.59 eV and below 2.94 eV", "formation_energy_in_r2scan_ev": 3.57, "correction_included_in_hse06_ev": 0.05, "bonds_of_the_added_Re": "O at 1.75, O at 1.81, O at 1.86, O at 1.89, O at 1.92 Å", "atoms_with_most_spin": [{"atom": "Re105", "spin": 0.67}], "unpaired_electrons_tried_in_either_method": [1], "starts": {"HSE06": 1, "r²SCAN": 8}, "largest_force_ev_per_angstrom": 0.033, "relaxed_positions_of_atoms_that_moved_over_0.15_angstrom": {"O14": [2.36, 11.2, 5.81], "O19": [1.47, 3.74, 1.08], "O26": [4.17, 1.8, 4.05], "O44": [4.58, 10.98, 3.02], "O53": [3.87, 1.93, 6.54], "O61": [5.29, 8.66, 2.04], "O65": [1.21, 2.0, 5.52], "O68": [2.23, 0.36, 3.56], "O72": [10.1, 0.65, 5.21], "O75": [2.45, 3.65, 3.66], "Re105": [2.75, 1.27, 5.14]}}, {"charge": "0", "unpaired_electrons": 2, "carriers": "on or beside the defect", "lowest_of_the_charges_tried_at_fermi_levels": "above 2.94 eV and below 3.37 eV", "formation_energy_in_r2scan_ev": 5.88, "bonds_of_the_added_Re": "O at 1.82, O at 1.86, O at 1.89, O at 1.99, O at 2.03, O at 2.38 Å", "atoms_with_most_spin": [{"atom": "Re105", "spin": 1.39}, {"atom": "O68", "spin": 0.11, "from_the_added_atom_angstrom": 2.0, "bonds": "Ta at 1.91, Re at 1.99 Å"}], "other_minima": [{"uncorrected_energy_over_this_in_hse06_ev": 0.38, "unpaired_electrons": 0}], "unpaired_electrons_tried_in_either_method": [0, 2], "starts": {"HSE06": 2, "r²SCAN": 11}, "largest_force_ev_per_angstrom": 0.024}, {"charge": "−1", "unpaired_electrons": 3, "carriers": "on or beside the defect", "lowest_of_the_charges_tried_at_fermi_levels": "above 3.37 eV and below 4.72 eV", "formation_energy_in_r2scan_ev": 8.65, "correction_included_in_hse06_ev": 0.05, "bonds_of_the_added_Re": "O at 1.94, O at 1.97, O at 2.00, O at 2.00, O at 2.07, O at 2.13 Å", "atoms_with_most_spin": [{"atom": "Re105", "spin": 2.13}, {"atom": "O65", "spin": 0.13, "from_the_added_atom_angstrom": 1.9, "bonds": "Ta at 1.85, Re at 1.94 Å"}, {"atom": "O26", "spin": 0.11, "from_the_added_atom_angstrom": 2.0, "bonds": "Ta at 1.96, Re at 2.00, Ta at 2.19 Å"}, {"atom": "O68", "spin": 0.1, "from_the_added_atom_angstrom": 2.0, "bonds": "Ta at 1.89, Re at 2.00 Å"}], "other_minima": [{"uncorrected_energy_over_this_in_hse06_ev": 0.56, "unpaired_electrons": 1}], "unpaired_electrons_tried_in_either_method": [1, 3], "starts": {"HSE06": 2, "r²SCAN": 13}, "largest_force_ev_per_angstrom": 0.039, "relaxed_positions_of_atoms_that_moved_over_0.15_angstrom": {"O14": [2.21, 11.24, 5.52], "O26": [4.26, 1.5, 3.64], "O68": [1.95, 0.56, 3.25], "Re105": [2.68, 1.49, 4.87]}}, {"charge": "−2", "unpaired_electrons": 2, "carriers": "on or beside the defect", "lowest_of_the_charges_tried_at_fermi_levels": "above 4.72 eV", "formation_energy_in_r2scan_ev": 12.81, "correction_included_in_hse06_ev": 0.2, "bonds_of_the_added_Re": "O at 1.95, O at 1.98, O at 2.01, O at 2.07, O at 2.10, O at 2.21 Å", "atoms_with_most_spin": [{"atom": "Re105", "spin": 1.51}, {"atom": "O65", "spin": 0.11, "from_the_added_atom_angstrom": 1.9, "bonds": "Ta at 1.84, Re at 1.95 Å"}, {"atom": "O26", "spin": 0.1, "from_the_added_atom_angstrom": 2.0, "bonds": "Ta at 1.95, Re at 2.01, Ta at 2.16 Å"}], "other_minima": [{"uncorrected_energy_over_this_in_hse06_ev": 0.03, "unpaired_electrons": 4, "carriers": "some trapped elsewhere in the film"}, {"uncorrected_energy_over_this_in_hse06_ev": 0.44, "unpaired_electrons": 0}], "unpaired_electrons_tried_in_either_method": [0, 2, 4], "starts": {"HSE06": 3, "r²SCAN": 11}, "largest_force_ev_per_angstrom": 0.025, "relaxed_positions_of_atoms_that_moved_over_0.15_angstrom": {"O14": [2.17, 11.23, 5.45], "O26": [4.25, 1.51, 3.61], "O44": [4.36, 10.71, 3.12], "O68": [1.92, 0.57, 3.18], "Re105": [2.67, 1.51, 4.86]}}]}